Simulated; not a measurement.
{"formula": "W2MoTe2Se2S2", "space_group": "P3m1", "property": "effective masses", "method": {"name": "r²SCAN+rVV10 without spin–orbit coupling or phonons, as the bare bands' conductivity masses, averaged over each edge's carriers at 300 K", "program": "The DFT code and BoltzTraP2 26.3.1", "known_error": "Our tests don't cover masses that fail their checks, or that are from a gap under 0.1 eV."}, "notes": ["Carrier masses, by BoltzTraP2 on the DFT code's bands in r²SCAN+rVV10 without spin–orbit coupling, whose gap is 0.06 eV. They are averaged over the carriers in all of a band edge's valleys at 300 K, with one relaxation time. The figures in these notes are only a guide, and aren't given as values.", "Values are capped at 50 mₑ. A heavier mass is only rough, and the interpolation's noise can make it far too light."], "caution": "Some of these results are doubtful; see the notes after them.", "structure": {"cell": {"a": 3.325, "c": 20.586}, "sites": [["W", "1a", 0, 0, 0], ["W", "1b", "1/3", "2/3", 0.326], ["Mo", "1a", 0, 0, 0.6335], ["Te", "1b", "1/3", "2/3", 0.0918], ["Te", "1b", "1/3", "2/3", 0.9083], ["Se", "1b", "1/3", "2/3", 0.5533], ["Se", "1b", "1/3", "2/3", 0.7136], ["S", "1a", 0, 0, 0.2524], ["S", "1a", 0, 0, 0.3995]], "relaxed_in": "r²SCAN+rVV10", "starting_structure": "a calculated one from the Alexandria database"}, "values": {"electron_mass_mₑ": null, "hole_mass_mₑ": null}, "ground_state": {"method": "r²SCAN+rVV10", "program": "dft", "energy_above_hull_meV_per_atom": 98, "magnetic_order": "none"}, "notes_on_the_results": {"notes": ["Electrons, whose edge lies at K: 0.28 mₑ in the ab plane and over 54000 along c, with a harmonic mean of 0.42. Their density-of-states mass, with all bands and valleys, is 1.09 mₑ. At the edge's own wavevector, the next band lies 0.63 eV higher. Among the states within 0.1 eV of the edge, that vertical distance falls to about 0.59 eV.", "Holes, whose edge lies at L: 0.51 mₑ in the ab plane and over 63000 along c, with a harmonic mean of 0.76. Their density-of-states mass, with all bands and valleys, is 3.25 mₑ. At the edge's own wavevector, the next band lies 1.25 eV lower. Among the states within 0.1 eV of the edge, that vertical distance falls to about 0.73 eV.", "With a gap under 0.1 eV the masses are unsure, since a slight error in the levels could close it, or change a light mass greatly.", "The remaining notes are on the crystal's structure and ground state.", "Another structure of this formula, one from the Materials Project in space group P3m1 too but with its atoms arranged differently, lies 10 meV per atom below the crystal.", "In r²SCAN+rVV10, a gap as narrow as this crystal's is often half the real one, or less.", "Spin–orbit coupling takes the ground state's density of states at the Fermi level from 0.00 to 0.04 per eV per atom."]}, "run_times": {"this_property": ["r²SCAN+rVV10 single point with band energies, 2 runs (9 atoms, 288 k-points): 20 s (bands at 2 k-points) and 50 s (bands at 40 k-points) on 4 vCPUs (Intel Xeon).", "r²SCAN+rVV10 single point with band energies, 5 runs (9 atoms, 288 k-points): from 17 s (bands at 162 k-points) to 28 s (bands at 252 k-points) on 16 vCPUs (Intel Xeon), summing to 2.0 min.", "BoltzTraP2, band interpolation and Boltzmann transport (9 atoms, 4 bands, 595 irreducible k-points): 25 s on 4 vCPUs (AMD EPYC).", "Together these used 38 vCPU-minutes."]}}